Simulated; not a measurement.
{"formula": "VMoO5", "space_group": "P4/n", "property": "relaxed structure and ground state", "method": {"name": "HSEsol", "program": "dft", "in_general": "The crystal is relaxed with density functional theory in a plane-wave PAW code, using HSEsol, a hybrid of PBEsol with a quarter of exact exchange at short range, with spin. DFT starts from a learned potential's guess (PET-MAD or PET-OMat) where that lies near the starting structure, and from the starting structure too where the guess goes far. A few collinear magnetic orders are tried wherever a moment survives, and the relaxation keeps the starting symmetry unless such an order lowers it. All this is at 0 K, for perfectly ordered crystals, without zero-point energy, spin–orbit coupling, a Hubbard U or long-range dispersion forces. Here r²SCAN relaxes each crystal first and searches its magnetic orders. HSEsol then relaxes it again on a coarser k-mesh, and its energy is corrected to the usual mesh by the change that r²SCAN shows between the two. In HSE06, where we tested it, that leaves an error of about 2 meV per atom in an insulator, and up to 20 in a metal. Where both functionals give a crystal no moments and a gap of over 0.15 eV, and r²SCAN shows that the coarser mesh displaces its structure, that is corrected in the same way.", "caveats": ["HSEsol keeps HSE06's screening length, which HSE06's authors chose partly by its agreement with 13 solids' measured band gaps, and this crystal may have been among them."]}, "values": {"volume_Å3_per_atom": 13.49, "density_g_per_cm3": 3.99, "formation_energy_eV_per_atom": -2.235, "band_gap_eV": 3.01, "least_direct_gap_eV": 3.01, "magnetic_order": "antiferromagnetic", "net_spin_moment_μB_per_formula_unit": 0.0, "largest_atomic_spin_moment_μB": 0.64}, "structure": {"origin_choice": 2, "cell": {"a": 6.588, "c": 4.349}, "sites": [["V", "2c", 0.25, 0.25, 0.3373], ["Mo", "2a", 0.25, 0.75, 0], ["O", "2c", 0.25, 0.25, 0.699], ["O", "8g", 0.0351, 0.7276, 0.7688]], "relaxed_in": "HSEsol", "starting_structure": "a measured one from the Crystallography Open Database", "before_relaxation": {"space_group": "P4/n", "origin_choice": 2, "cell": {"a": 6.608, "c": 4.265}, "sites": [["V", "2c", 0.25, 0.25, 0.3395], ["Mo", "2a", 0.25, 0.75, 0], ["O", "2c", 0.25, 0.25, 0.7327], ["O", "8g", 0.0377, 0.7034, 0.7597]]}}, "measured": ["Measured at an unlisted temperature: a = 6.608 Å and c = 4.265 Å (Acta Chemica Scandinavica 20, 722, 1966; COD 1535988). The relaxed volume is 1.4% larger. In the measured cell, the relaxed fractional coordinates put every atom within 0.17 Å of its measured place."], "notes_on_the_results": {"notes": ["Relaxed VMoO₅: space group P4/n, 14 atoms in the primitive cell, 13.49 Å³ per atom, 3.99 g/cm³", "Neighbours: V has 5 O (1 at 1.57 and 4 at 1.94 Å) [VO₅ square pyramid]. Mo has 4 O at 1.74 Å [MoO₄ tetrahedron]. O1 has 1 V at 1.57 Å. O2 has 1 Mo at 1.74 Å and 1 V at 1.94 Å (Mo–O–V 157°). The shortest V–Mo distance is 3.61 Å.", "The strongest bonds, judged by their lengths, form layers, and the shortest contact between those is V–O at 2.78 Å.", "DFT ends in this structure both from the starting structure and from a learned potential's guess. Those two relaxations were in r²SCAN, from whose result HSEsol went on.", "Formation energy: −2.235 eV per atom, from bcc V (space group Im-3m, ferromagnetic in the lowest state that our search found in HSEsol, unlike the real metal), bcc Mo (space group Im-3m) and O₂ molecules.", "Magnetism: antiferromagnetic, with no net moment. Spins are opposed in all of the V–V pairs at 4.35 Å and in none at 4.87 Å. The spins form (001) layers 1.4 to 2.9 Å apart, two up and two down. The moments within atomic spheres, whose radii are about 0.4 of each atom's shortest bond and so grow with it, are V ±0.64, O1 ±0.09 μB. r²SCAN searched the magnetic orders from nine collinear starts, and its best with opposed spins was then relaxed in HSEsol, as were parallel spins. In HSEsol it lies 18.2 meV per V below them. In r²SCAN itself, the best order with opposed spins lies 28 meV per V below parallel spins.", "r²SCAN had relaxed the crystal to 13.45 Å³ per atom.", "Band gap (HSEsol): 3.01 eV, direct. That is in the zone of the magnetic cell, which is twice as large as the crystal's primitive cell and folds its bands. On this structure r²SCAN's gap is 1.31 eV, and direct."]}, "run_times": {"this_calculation": ["r²SCAN single point, 11 runs: from 6 s (14 atoms, 48 k-points, spin-polarised) to 24 s (28 atoms, 36 k-points, spin-polarised, light settings) on 4 vCPUs, summing to 2.5 min.", "r²SCAN single point, 7 runs (spin-polarised): from 6 s (14 atoms, 192 k-points) to 20 s (28 atoms, 96 k-points) on 16 vCPUs, summing to 83 s.", "r²SCAN relaxation, 7 runs: from 7 s (14 atoms, 192 k-points, 2 steps) to 27 s (14 atoms, 128 k-points, 12 steps) on 16 vCPUs (AMD EPYC), summing to 1.7 min.", "HSEsol single point, 5 runs (spin-polarised): from 63 s (14 atoms, 32 k-points) to 4.8 min (28 atoms, 16 k-points) on 16 vCPUs, summing to 15 min.", "PBEsol+U single point, 4 runs (spin-polarised): from 4 s (14 atoms, 16 k-points) to 21 s (28 atoms, 8 k-points) on 4 vCPUs, summing to 43 s.", "PBEsol+U search for the lowest filling of the orbitals, 2 runs (spin-polarised, light settings): 4 s (28 atoms, 8 k-points) and 7 s (14 atoms, 16 k-points) on 4 vCPUs (AMD EPYC).", "HSEsol relaxation, 2 runs (spin-polarised): 16 min (14 atoms, 32 k-points, 10 steps) and 24 min (28 atoms, 16 k-points, 12 steps) on 16 vCPUs.", "r²SCAN single point with band energies, 2 runs (28 atoms, 96 k-points, spin-polarised): 16 s (bands at 13 k-points) and 49 s (bands at 49 k-points) on 16 vCPUs (AMD EPYC).", "Together these used 16 vCPU-hours."]}}